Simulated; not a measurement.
{"formula": "Li2CrVS4", "space_group": "C2/m", "property": "magnetic ordering temperature, exchange couplings and magnons", "method": {"name": "r²SCAN fit to collinear orders' energies, with a classical Monte Carlo", "program": "The DFT code and UppASD 6.0.2", "known_error": "On insulators in our tests, it came within a quarter of the measured ordering temperature for 8 of 17, and was mostly too high."}, "notes": ["These values belong to the calculated collinear order, which may well not be the real one, and another order would have others.", "The couplings are from the energies of collinear orders, with the relaxed crystal held. 30 runs were made, in cells of up to 32 atoms. The k-meshes have 48 to 135 points. The order's distortion, which is averaged out of the structure, is left out of these runs too. It lowers the calculated order, so the model can understate that order's stability and its ordering temperature.", "The model leaves out anisotropy, which can hold a collinear order against a small gain.", "The Curie–Weiss temperature is much rougher than an ordering temperature, and can have the wrong sign where couplings compete.", "A coupling's neighbours are the number of such pairs that an atom of its first site has, on average.", "For Cr, Mn, Fe and Ni, r²SCAN's couplings are about 1.2 to 2.2 times too strong (judging by Alaei et al., arXiv:2504.15764). Classical spins order too low, which partly hides that in the temperature.", "The remaining notes are on the crystal's structure and ground state.", "r²SCAN can choose the wrong magnetic order, or give one to a crystal that really has none."], "caution": "Some of these results are doubtful; see the notes after them.", "structure": {"cell": {"a": 13.546, "b": 3.449, "c": 6.04, "beta": 116.56}, "sites": [["Li", "4i", 0.25, 0, 0.2507], ["Cr", "2a", 0, 0, 0], ["V", "2d", 0, 0.5, 0.5], ["S", "4i", 0.1135, 0, 0.7827], ["S", "4i", 0.3863, 0, 0.7224]], "relaxed_in": "r²SCAN", "starting_structure": "a calculated one from the Materials Project"}, "values": {"neel_temperature_K": null, "mean_field_temperature_K": null, "curie_weiss_temperature_K": -65, "model_keeps_the_order": false, "magnon_bandwidth_meV": null, "mean_spins_with_what_they_induce_μB": {"Cr": 3.0, "V": 2.0}, "chief_couplings": [{"pair": "Cr–Cr", "distance_Å": 3.45, "neighbours": 2, "spins": "opposed", "J_meV": -2.7}, {"pair": "Cr–Cr", "distance_Å": 6.04, "neighbours": 2, "spins": "parallel", "J_meV": -1.0}, {"pair": "Cr–Cr", "distance_Å": 6.9, "neighbours": 2, "spins": "parallel", "J_meV": -2.6}, {"pair": "Cr–Cr", "distance_Å": 6.96, "neighbours": 4, "spins": "opposed", "J_meV": -1.1}, {"pair": "V–V", "distance_Å": 3.45, "neighbours": 2, "spins": "parallel", "J_meV": 20.5}, {"pair": "V–V", "distance_Å": 6.9, "neighbours": 2, "spins": "parallel", "J_meV": 4.7}, {"pair": "V–V", "distance_Å": 6.96, "neighbours": 4, "spins": "opposed", "J_meV": -1.2}, {"pair": "Cr–V", "distance_Å": 3.48, "neighbours": 4, "spins": "half opposed", "J_meV": -5.7}, {"pair": "Cr–V", "distance_Å": 5.99, "neighbours": 4, "spins": "half opposed", "J_meV": 0.5}]}, "ground_state": {"method": "r²SCAN", "program": "dft", "energy_above_hull_meV_per_atom": 3, "magnetic_order": "antiferromagnetic"}, "notes_on_the_results": {"notes": ["They are fitted to E = −Σ J e·e over pairs of unit vectors, so a positive J favours parallel spins. There are 16 couplings, out to 7.0 Å, which take in those of longer bonds. Of the couplings, 7 are too small to tell from none, and taken as none. The fit misses the energies by 0.56 meV per spin, where those energies span 27 meV per spin. So large a misfit could hide weak couplings that matter, so the results are rough. One of the orders lies 2.8 meV per spin below the calculated order.", "All of one atom's couplings add up to: Cr +2.86, V +55.2 meV. In such a sum each counts as positive where it favours this order. In the model, parallel spins lie 18 meV per spin above this order, with the structure held.", "Cooled in UppASD, the model ends in a spiral or canted state, 3.2 meV per spin below this order. That gain is 18.2% of the cooled state's energy. In that state the Cr–Cr pairs at 3.45 Å that are opposed in this order have a mean cosine of +0.61, and the Cr–V pairs at 3.48 Å that are parallel in this order have a mean cosine of −0.81.", "In a classical Monte Carlo (UppASD) the cooled state orders at 20 K, against 213 K in mean field. Since that state isn't the collinear order that was calculated, neither of its temperatures is given as a value. In one direction its order has next to no stiffness, since its layers or chains are hardly coupled or since couplings cancel, and a lone layer or chain of such spins never quite orders. So the Monte Carlo's figure is only an estimate: the temperature at which the order spreads across the finite sample that was simulated, or across one of its layers. Whether and where the real crystal orders would depend on its anisotropy and on quantum fluctuations, which are left out.", "With the same couplings, quantum spins that all had one S would have mean-field and Curie–Weiss temperatures (S + 1)/S times as large as these classical ones. But the model's moments differ in size, and if the real spins do too, no such factor holds.", "The remaining notes are on the crystal's structure and ground state.", "In its magnetic order, a distortion shifts atoms by up to 0.06 Å, which is averaged out in the structure that is given.", "Without a U, the gap in r²SCAN of a compound with moments on an open d shell can be several times too narrow."]}, "run_times": {"this_property": ["r²SCAN single point, 28 runs (spin-polarised): from 7 s (16 atoms, 100 k-points) to 2.7 min (32 atoms, 48 k-points) on 16 vCPUs, summing to 16 min.", "r²SCAN single point, 2 runs (8 atoms, 135 k-points, spin-polarised): 26 to 28 s each on 4 vCPUs (Intel Xeon).", "UppASD, classical Heisenberg Monte Carlo temperature scan with the model's ground state (8 spins and 68 couplings per cell, supercells of some thousands of spins): 92 s on 16 vCPUs (Intel Xeon).", "Together these used 4.6 vCPU-hours."]}}